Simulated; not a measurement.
{"formula": "Ba(H2Se)(SeH)2", "space_group": "Pmc2_1", "property": "spin–orbit splittings at the band edges", "method": {"name": "r²SCAN with spin–orbit coupling", "program": "dft", "known_error": "In our tests on 11 semiconductors with no atom heavier than tellurium, r²SCAN's split-off energies were typically 5% under the measured ones (in Carrier and Wei, arXiv:cond-mat/0403409), while its gaps are usually too narrow, and its spin splittings have had only one test against measurement (Sakano et al., arXiv:1205.3005)."}, "notes": ["The bands, and so the gap, were made self-consistent with spin–orbit coupling, with no atom moved.", "Coordinates of k are in the reciprocal axes of the conventional cell.", "The remaining notes are on the crystal's structure and ground state.", "The gap in r²SCAN+rVV10 is typically 20 to 30% too narrow, by our tests."], "caution": "Some of these results are doubtful; see the notes after them.", "values": {"r²SCAN_gap_without_the_coupling_eV": 3.47, "r²SCAN_gap_with_the_coupling_eV": 3.42, "valence_top_at": "Γ", "conduction_bottom_at": "zone-boundary point k = (0, 0.5, 0)", "valence_spin_splitting_meV": 0, "valence_spin_splitting_coefficient_α_eV_Å": "under 0.05", "conduction_spin_splitting_meV": 0, "conduction_spin_splitting_coefficient_α_eV_Å": "under 0.05"}, "structure": {"cell": {"a": 4.695, "b": 9.821, "c": 7.045}, "sites": [["Ba", "2a", 0, 0.1762, 0], ["H", "2b", 0.5, 0.1097, 0.4357], ["H", "2b", 0.5, 0.405, 0.2002], ["H", "4c", 0.2235, 0.3885, 0.5126], ["Se", "2a", 0, 0.2785, 0.5077], ["Se", "2b", 0.5, -0.021, 0.768], ["Se", "2b", 0.5, 0.4102, 0.9914]], "relaxed_in": "r²SCAN+rVV10", "starting_structure": "a calculated one from the Open Quantum Materials Database"}, "ground_state": {"method": "r²SCAN+rVV10", "program": "dft", "energy_above_hull_meV_per_atom": 8, "magnetic_order": "none"}, "notes_on_the_results": {"notes": ["Without the coupling, the valence edge at Γ has three levels within 103 meV. With it, the second pair of levels there lies 29 meV lower than the first, and the third 236 meV lower. The closest fit to one threefold level has a split-off energy of 210 meV. That doesn't count as a value, since without the coupling another level lies only 102 meV beyond them, and may be among those pairs.", "Without the coupling, the conduction edge isn't a threefold level that lies clear of the other bands, so it gets no split-off energy.", "Spins at the valence edge: the band's two branches lie within 1 meV of each other. Near Γ they have no splitting that is linear in k, or one with a coefficient under 0.05 eV Å. The fit gives about 0.042, which is too small to be resolved here.", "Spins at the conduction edge: the band's two branches lie within 1 meV of each other. Near the zone-boundary point k = (0, 0.5, 0) they have no splitting that is linear in k, or one with a coefficient under 0.05 eV Å. The fit gives about 0.028, which is too small to be resolved here.", "The remaining notes are on the crystal's structure and ground state.", "The crystal's relaxation moved far from the starting structure."]}, "run_times": {"this_property": ["r²SCAN single point, 2 runs (16 atoms): 16 s (36 k-points) and 33 s (120 k-points) on 4 vCPUs (Intel Xeon).", "r²SCAN single point with band energies (16 atoms, 36 k-points, bands at 67 k-points): 20 s on 16 vCPUs (Intel Xeon).", "r²SCAN single point with band energies (16 atoms, 36 k-points, bands at 8 k-points): 16 s on 4 vCPUs (Intel Xeon).", "r²SCAN+SOC single point with band energies (16 atoms, 36 k-points, with a search for the band edges over many further k-points): 81 s on 16 vCPUs (Intel Xeon).", "Together these used 31 vCPU-minutes."]}}